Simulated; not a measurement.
{"film": "Ir", "face": "Ir(211)", "precursor": "Ir(MeCp)(cod)", "co_reactants": ["N2H4"], "abbreviations": {"MeCpH": "1-methylcyclopentadiene, C6H8", "MeCp": "methylcyclopentadienyl, C6H7", "cod": "1,5-cyclooctadiene, C8H12"}, "about": "A calculated cycle of thermal atomic layer deposition (ALD), in growth on one face of the film itself, so it says nothing of nucleation on another material. Its values are calculated, and use a measurement only where they say so. The precursor and the process may never have been tried, and volatility wasn't calculated. * marks an adsorbed species, (g) a gas and (s) a solid. Formulas show which atoms are joined, and no multiple bonds.", "caveat": "In rev-vdW-DF2's tests of this slab with Cl, CO and an adatom, a finer k-mesh than the energies' moved an energy of adsorption by up to 0.008 eV (0.4%), a wider cell (where the site was the same) by 0.009 eV (0.5%), and more held layers by 0.02 eV (1.2%), where the percentages are of those energies' mean size.", "series": ["Thermal ALD on Ir(211) with N2H4, in which the metal's precursor changes", "Thermal ALD on Ir(211) from Ir(MeCp)(cod), in which the co-reactant changes", "Thermal ALD from Ir(MeCp)(cod) and N2H4, in which the film or its face changes"], "conditions": "Ir(MeCp)(cod) at 10 Pa for 2 s, then N2H4 at 100 Pa for 10 s, each followed by 5 s in vacuum.", "method": {"slab": "The slab was cut from the crystal at rev-vdW-DF2's lattice (a = 3.859 Å), and is 8.5 Å thick, with its lowest 50% of atoms held. It has (111) terraces three atoms wide, between (100) steps.", "dft": "Plane-wave PAW DFT in our DFT code. Each adsorbed fragment and each step was calculated alone on a slab about 11 to 14 Å wide. Learned potentials proposed poses and paths, and rev-vdW-DF2 gave the structures and the adsorbates' harmonic vibrations. r²SCAN+rVV10, optB88-vdW and RPBE are single points on those. optB88-vdW is close kin to rev-vdW-DF2, so their agreement shows little. RPBE has no dispersion, and can leave a molecule unbound on those structures, which acts as a false barrier to its landing, so its kinetics means little for bulky precursors.", "network": "The steps were listed by rule: the loss of each ligand, the scissions of small fragments, chosen transfers of H and of ligands, and the ways to volatile products. A step outside that list may be faster. A metal complex or silane that any of our cycles doses is taken only in the pose in which it lands, even where a step makes it on the face. Some have a form that is lower by 0.2 to about 2 eV, so such a step can be far too slow. A larger ligand breaks down only by the one or two routes that a rough search with the learned potential PET-MAD found easiest, and takes H in one order. That choice matters: for one Ru precursor, adding other cycles' carbon fragments cut the growth 7 to 600 times, and the precursor's own deposition thousands of times.", "rates": "Harmonic transition-state theory, on the adsorbates' own modes less a saddle's lowest, with those under 50 cm⁻¹ raised to that, and ideal gases with their full entropy. There's no tunnelling, and equivalent paths count once. Diffusion and a molecule's landing in its adsorbed state are assumed to have no barrier. An atom joins or leaves a solid, with no barrier, as a bare adatom. On a flat face a lone one usually lies well above the solid, so the last ligand may leave more easily at a real step or island. A metal atom can also do so with one of the face's O, as at a kink, and in a further run with one halogen. Either can give etching, which may or may not be real. Where DFT's layers of a compound film's own elements, or of Al or Zn, gather into islands, atoms also pass straight between those and the solids, which can speed etching as well as growth, though a step's values are a lone adatom's. Other atoms first have to leave theirs.", "simulation": "Our own mean-field rate equations, with 15 sites a nm² and nothing fitted to measurements, ran from the clean face for up to 100 cycles. Residues can go on building up for thousands, so even a growth that isn't marked as still changing may later fall, or stop. By-products never return, one with a metal, Si or B but no C or H leaves no faster than its vapour pressure in that functional allows (where it isn't also a reactant, and the calculated solids and 100 Pa of O2 can make it up; RPBE's is often many powers of ten above the others', and can give false etching), and the face keeps its structure. In a cycle, residues stay on top and block the face, and a solid that their chemical potentials favour is only noted. The precursor was also run by itself, on the steps that all its cycles on this face share, and once more with its metal's carbides, nitrides, oxides and phosphides free to grow and one atomic layer of the film within reach. Any carbon of its own can also become graphite, with no barrier, in a third such run, and in no other. In those three its own O, and its N except on a nitride, are crowded as its other fragments are. No other solid has a surface of its own, so the model can miss the growth of an oxide that ends a real window. The cycles ended sooner only where they repeated exactly, or were very slow to integrate. Any others are marked as still changing if their deposit varied by over 5% plus 0.005 atoms a nm² in the last 30, unless they swing. A swing's mean can depend on the time steps. Bare foreign adatoms that are under 1e-20 a site name no solid, unless the face also holds islands of them, or bare carbon chains.", "crowding": "A fragment's binding weakens as in DFT's layers of it, or of one with the same two or more atoms other than H, and steeply beyond the densest, which a small cell can make too sharp for a large ligand. Any other, and NH3, is raised by the layer's spreading pressure times its van der Waals footprint, and if it's volatile by at most its binding. Any attraction in DFT's layers is left out, unless single atoms gather into islands. A gas with a calculated vapour pressure counts as volatile above 1e-4 Pa, a sharp switch that can itself start or stop the growth. Only this cycle's own layers lend their curves, so another cycle on this face may crowd the same fragment differently. A molecule that may lie on top of the layer takes almost no room, so one that evaporates slowly can pile up past a layer. A metal complex's saddle is raised as its reactants are, and any other by the mean of its two sides. There are no hydrogen bonds between unlike species, so NH3 and H2O are hindered too much. In 5678 of our rev-vdW-DF2 calculations of a fragment or a saddle in a layer of another, made after this rule was chosen, the mean rise was 0.52 eV, and 0.80 eV by this rule, whose mean error was 0.50 eV (77% of the rises' mean size). 40% of those layers were of O, CO, Cl or F, and 75% on pure metals. A full layer can jam, since a step's products need their whole size in it, which can give a false lack of growth. Growth can be very sensitive to those sizes: making one residue 7% smaller cut one cycle's a hundredfold, and giving fragments that differ only in H their own sizes, in place of one, moved some onsets by over 200 K, in several functionals alike. The model also assumes that H crowds only H, that bare metal atoms crowd only each other, that a co-reactant's own O, N, halogen, Si, B, Al or Zn species crowd only each other (but for O beside a halide or oxide precursor), and that all the rest crowd each other. In DFT's layers those groups do crowd each other. The assumption stands in for a real layer's defects and for reactions on top of it, so the groups' amounts can add up to more than a real face holds. One further run has a single group. Where a layer was calculated in two cells, and its lone fragment binds more strongly in the wider one than in the narrower, that gain is left out, as is any smaller repulsion."}, "checks_against_measurements": ["This model missed our pass mark against published processes (70% of each outcome right, and temperatures within 50 K, better than guessing their median and 75% in order). So did an earlier version, whose cases guided its changes. It ran at its own doses, on flat faces, and is fitted to no case, but wasn't built blind to any. Growth counted, self-limited or not, at any temperature that the paper tried, unless one foreign solid stayed favoured. The figures are rev-vdW-DF2's. Its new cases are too few for a pass. Of 6 processes that grew the metal, it grew it in 3, but all of those are just old cases with one more dose. In 6 that grew an oxide or a nitride, it grew no metal, but nothing else either. For 7 precursors, its temperatures of decomposition were a mean 219 K from the published ones (42% of the absolute temperature; +162 K with its sign), or 120 K (23%; +40 K) if their carbon can become graphite, against 85 K for guessing their median. Many of the published ones are only upper bounds, and one is disputed. On the old cases, which are no test of the changes, it grew the metal in 19 of the 24 that did (RPBE in 4, and rev-vdW-DF2 in 2 if every adsorbate crowds every other), and wrongly in 3 of the 11 that didn't. It was off by 78 K (16%; +58 K) in 18 lowest reported temperatures of growth, against 47 K for guessing, and by 267 K (50%; +255 K) in 8 of decomposition, or 126 K (24%; +37 K) with graphite, against 86 K. Temperatures outside 50 to 650 °C count as those ends, and without graphite 9 of the 15 precursors didn't decompose below 650 °C. Most of the processes that grew the metal burn the ligands of Ru, Rh or Ir, and none confirms the model's growth from a chloride, or of a silicide or an aluminide.", "Against the tabulated enthalpies of 26 whole reactions of 12 precursors (halides, carbonyls and RuO₄), for each molecule of precursor, the mean absolute error was 1.57 eV (47% of the mean size) in rev-vdW-DF2, 1.59 (47%) in r²SCAN+rVV10, 1.94 (57%) in optB88-vdW and 1.76 (52%) in RPBE. Every one was too far uphill in every method, so the methods' spread doesn't show this error. VASP repeated three of them in all but RPBE, and was a further 0.05 to 0.36 eV uphill (2% to 13% of the error). In rev-vdW-DF2, 93 differences between them of over 0.3 eV (5.1 on average) were 15% off, and 95% had the right sign. So rev-vdW-DF2 missed our pass mark (0.5 eV and 15%). For 3 that burn two precursors' ligands, the mean absolute error was 5.53 eV (8.9% of the mean size) in rev-vdW-DF2, 4.46 (7.1%) in r²SCAN+rVV10, 5.67 (9.1%) in optB88-vdW and 4.88 (7.8%) in RPBE. So rev-vdW-DF2 missed our pass mark (the same).", "Against 15 barriers of small molecules on Ru, Rh, Ir and NiAl, derived from measurements (three are those of functionals that match molecular beams, one of them RPBE), the mean absolute error was 0.41 eV (46% of the mean size) in rev-vdW-DF2, 0.50 (55%) in r²SCAN+rVV10, 0.35 (39%) in optB88-vdW and 0.16 (18%) in RPBE. On average rev-vdW-DF2 put the 7 from the gas 0.56 eV (77%) too low, the 5 splittings on the surface 0.29 eV (31%) too low and the 3 recombinations 0.28 eV (22%) too high. In rev-vdW-DF2, 29 differences between them of over 0.2 eV (0.87 on average) were 58% off, and 86% had the right sign. So rev-vdW-DF2 missed our pass mark (0.2 eV and 25%, with differences under 50% off and 85% right in sign). RPBE met it. Trends between faces are barely tested. No measured case had a halogen, a precursor or a large ligand, or was on Mo or a silicide.", "Against 9 binding energies of H, O and small molecules on Ru, Rh and Ir, derived from measurements, the mean absolute error was 0.33 eV (29% of the mean size) in rev-vdW-DF2, 0.49 (43%) in r²SCAN+rVV10, 0.33 (29%) in optB88-vdW and 0.29 (25%) in RPBE. In rev-vdW-DF2, all of them were too strong. RPBE's error is mostly that of NH₃ and two alkanes, which it binds too weakly or not at all. In rev-vdW-DF2, 7 differences between them of over 0.2 eV (0.61 on average) were 25% off, and 100% had the right sign. So rev-vdW-DF2 missed our pass mark (0.2 eV and 25%, with differences under 50% off and 85% right in sign). Trends between faces are barely tested. No measured case had a halogen, a precursor or a large ligand, or was on Mo or a compound."], "this_network": {"fragments": 86, "steps": {"with a saddle": 112, "with an estimated top": 1}, "layers": 13}, "how_steps_are_given": "Each functional's list is the reaction energy and the barrier (electronic, in eV), and log10 of the rate constant per second at 200, 300 and 400 °C. All are for the bare face, and count from reactants that lie apart, so crowding changes them. A rate is the constant times each reactant's coverage, and a landing's is for one site at its dose's pressure. The bonds and the prefactor are rev-vdW-DF2's, and the prefactor goes with the electronic barrier at 300 °C. The lists of fastest steps rank only scissions, chosen transfers and desorption, and not additions or most other reverse steps, which may be faster.", "cycle": {"simulation": "rev-vdW-DF2's at 400 °C", "outcome": "self-limited growth", "its last cycle's balance for each Ir atom, to two figures, without traces but with side reactions, which an endless supply of gas can make huge": "Ir(MeCp)(cod)(g) + 9.3e+06 N2H4(g) → Ir(s) + 0.081 C2H2(g) + 140 NHNH(g) + 13 HCN(g) + 1.8e+07 H2(g) + 9.3e+06 N2(g) + 0.5 CH4(g) + 12000 NH3(g)", "route": "One closed route along that cycle's net flows, for one unit of Ir. Others run beside it, so its net reaction needn't be the balance.", "net": {"reaction": "Ir(MeCp)(cod)(g) + 7 N2H4(g) → Ir(s) + 14 HCN(g) + 33/2 H2(g)", "electronic energy, and free energy at 200, 300 and 400 °C with each gas at 1 bar, in eV": {"rev-vdW-DF2": [16.88, -2.98, -6.18, -9.42], "r²SCAN+rVV10": [19.26, -0.61, -3.8, -7.04], "optB88-vdW": [15.4, -4.47, -7.67, -10.91], "RPBE": [13.87, -6.0, -9.2, -12.44]}, "agreement": "The functionals agree on the sign at 300 °C, where they differ by up to 5.40 eV, or 80% of its mean size.", "by_other_methods": {"about": "Enthalpy at 298 K, partly from measurement. The gases and the solid's free atoms are in each method, in Gaussians, with rev-vdW-DF2's vibrations. The atoms condense by their elements' measured enthalpies of sublimation (CRC Handbook, 2000), and a compound forms from its elements in rev-vdW-DF2. It has no spin–orbit coupling, whose lowering of a heavy atom would put deposition further downhill. No rate or simulation uses it. Against the tabulated enthalpies of 12 reductions of gaseous halides and oxides by H₂, the mean absolute error was 0.46 eV (20% of the mean size) in ωB97M-V, 0.55 (23%) in ωB97M(2) and 0.35 (15%) in CCSD(T). So ωB97M-V missed our pass mark (0.5 eV and 15%). On the 26 reactions by which the slabs' methods were checked, the mean absolute error was 0.72 eV (21% of the mean size) in ωB97M-V, 0.85 (25%) in ωB97M(2) and 0.32 (9.4%) in CCSD(T). On the 3 that burn ligands, the mean absolute error was 1.68 eV (2.7% of the mean size) in ωB97M-V, 1.68 (2.7%) in ωB97M(2) and 0.32 (2.1%) in CCSD(T) (on the 1 that gave a value). No scored case had Rh or Ir.", "enthalpy_at_25_°C_eV": {"CCSD(T)": 10.33, "ωB97M-V": 12.35, "ωB97M(2)": 11.75}}}, "doses": [{"dose": "Ir(MeCp)(cod)", "sum": "Ir(MeCp)(cod)(g) → Ir(s) + 5/2 CCHCHCC* + 1/2 CHCHC* + 13/2 H2(g)", "steps": [{"step": "Ir(MeCp)(cod)(g) → Ir(MeCp)(cod)*", "rev-vdW-DF2": [-4.37, 0.0, 3.6, 3.6, 3.5], "r²SCAN+rVV10": [-5.07, 0.0, 3.6, 3.6, 3.5], "optB88-vdW": [-4.25, 0.0, 3.6, 3.6, 3.5], "RPBE": [-1.13, 0.0, 3.6, 3.6, 3.5]}, {"step": "Ir(MeCp)(cod)* → Ir(cyclo[CCH2CH2CHCHCH2CH2CH])(MeCp)* + H*", "rev-vdW-DF2": [-1.44, 0.33, 10.6, 11.1, 11.4], "r²SCAN+rVV10": [-1.69, 0.28, 11.2, 11.5, 11.8], "optB88-vdW": [-1.32, 0.44, 9.5, 10.1, 10.6], "RPBE": [-1.44, 0.38, 10.1, 10.6, 11.0], "bonds_at_the_saddle": "C–H 1.40 Å", "log10_prefactor": 14.0}, {"step": "Ir(cyclo[CCH2CH2CHCHCH2CH2CH])(MeCp)* → Ir(MeCp)* + cyclo[CCH2CH2CHCHCH2CH2CH]*", "rev-vdW-DF2": [-0.39, 0.05, 12.3, 12.4, 12.4], "r²SCAN+rVV10": [-0.48, 0.05, 12.3, 12.3, 12.4], "optB88-vdW": [-0.41, 0.05, 12.2, 12.3, 12.4], "RPBE": [-0.9, 0.04, 12.4, 12.5, 12.5], "bonds_at_the_saddle": "Ir–C 2.52 Å", "log10_prefactor": 12.8}, {"step": "cyclo[CCH2CH2CHCHCH2CH2CH]* → cyclo[CCH2CH2CCHCH2CH2CH]* + H*", "rev-vdW-DF2": [-0.38, 0.25, 11.1, 11.4, 11.6], "r²SCAN+rVV10": [-0.35, 0.33, 10.2, 10.7, 11.0], "optB88-vdW": [-0.34, 0.3, 10.6, 11.0, 11.3], "RPBE": [-0.25, 0.38, 9.7, 10.2, 10.6], "bonds_at_the_saddle": "C–H 1.55 Å", "log10_prefactor": 13.6}, {"step": "cyclo[CCH2CH2CCHCH2CH2CH]* → cyclo[CCCH2CH2CCHCH2CH2]* + H*", "rev-vdW-DF2": [-0.88, 0.03, 13.0, 13.1, 13.1], "r²SCAN+rVV10": [-1.05, 0.0, 13.0, 13.1, 13.1], "optB88-vdW": [-0.81, 0.1, 12.6, 12.7, 12.7], "RPBE": [-0.87, 0.04, 13.0, 13.1, 13.1], "bonds_at_the_saddle": "C–H 1.32 Å", "log10_prefactor": 13.3}, {"step": "cyclo[CCCH2CH2CCHCH2CH2]* → cyclo[CCCH2CH2CHCCH2CH]* + H*", "rev-vdW-DF2": [-0.27, 0.73, 6.5, 7.6, 8.5], "r²SCAN+rVV10": [-0.33, 0.73, 6.5, 7.7, 8.5], "optB88-vdW": [-0.19, 0.83, 5.4, 6.8, 7.7], "RPBE": [-0.15, 0.87, 5.1, 6.5, 7.5], "bonds_at_the_saddle": "C–H 1.57 Å", "log10_prefactor": 14.1}, {"step": "cyclo[CCCH2CH2CHCCH2CH]* → CCH2CH2CHCCH2CHC*", "rev-vdW-DF2": [-0.14, 0.92, 3.9, 5.6, 6.7], "r²SCAN+rVV10": [-0.28, 0.89, 4.2, 5.8, 6.9], "optB88-vdW": [-0.09, 0.93, 3.8, 5.4, 6.6], "RPBE": [-0.01, 0.87, 4.4, 6.0, 7.1], "bonds_at_the_saddle": "C–C 1.93 Å", "log10_prefactor": 13.6}, {"step": "CCH2CH2CHCCH2CHC* → CCH2CH2CCCH2CHC* + H*", "rev-vdW-DF2": [-0.63, 0.95, 4.4, 5.9, 7.0], "r²SCAN+rVV10": [-0.73, 0.95, 4.4, 5.9, 7.0], "optB88-vdW": [-0.57, 1.18, 2.0, 4.0, 5.3], "RPBE": [-0.8, 1.49, -1.3, 1.2, 2.9], "bonds_at_the_saddle": "C–H 1.43 Å", "log10_prefactor": 14.3}, {"step": "CCH2CH2CCCH2CHC* → CCH2CH2C* + CCH2CHC*", "rev-vdW-DF2": [-0.3, 1.37, -1.0, 1.4, 3.2], "r²SCAN+rVV10": [-0.43, 1.38, -1.2, 1.3, 3.0], "optB88-vdW": [-0.28, 1.46, -2.0, 0.6, 2.4], "RPBE": [0.0, 1.69, -4.4, -1.4, 0.7], "bonds_at_the_saddle": "C–C 1.83 Å", "log10_prefactor": 13.4}, {"step": "Ir(MeCp)* → Ir(cyclo[C(CH2)CHCHCHCH])* + H*", "rev-vdW-DF2": [-0.97, 0.59, 7.3, 8.2, 8.8], "r²SCAN+rVV10": [-1.11, 0.53, 7.9, 8.6, 9.2], "optB88-vdW": [-0.8, 0.7, 6.1, 7.2, 7.9], "RPBE": [-0.55, 0.72, 5.9, 7.0, 7.8], "bonds_at_the_saddle": "C–H 1.41 Å", "log10_prefactor": 13.3}, {"step": "Ir(cyclo[C(CH2)CHCHCHCH])* → Ir* + cyclo[C(CH2)CHCHCHCH]*", "rev-vdW-DF2": [0.44, 1.07, 2.3, 4.2, 5.6], "r²SCAN+rVV10": [0.45, 1.15, 1.6, 3.6, 5.0], "optB88-vdW": [0.39, 1.08, 2.2, 4.1, 5.5], "RPBE": [0.45, 1.22, 0.8, 3.0, 4.5], "bonds_at_the_saddle": "Ir–C 2.22 Å", "log10_prefactor": 13.7}, {"step": "cyclo[C(CH2)CHCHCHCH]* → cyclo[C(CH)CHCHCHCH]* + H*", "rev-vdW-DF2": [0.14, 0.82, 5.6, 6.8, 7.7], "r²SCAN+rVV10": [0.05, 0.83, 5.5, 6.7, 7.7], "optB88-vdW": [0.23, 0.95, 4.2, 5.7, 6.8], "RPBE": [0.29, 0.91, 4.6, 6.0, 7.0], "bonds_at_the_saddle": "C–H 1.53 Å", "log10_prefactor": 14.0}, {"step": "cyclo[C(CH)CHCHCHCH]* → cyclo[C(C)CHCHCHCH]* + H*", "rev-vdW-DF2": [-0.51, 0.39, 10.3, 10.8, 11.2], "r²SCAN+rVV10": [-0.62, 0.35, 10.8, 11.2, 11.5], "optB88-vdW": [-0.39, 0.5, 9.1, 9.8, 10.4], "RPBE": [-0.47, 0.35, 10.8, 11.2, 11.5], "bonds_at_the_saddle": "C–H 1.46 Å", "log10_prefactor": 14.3}, {"step": "cyclo[C(C)CHCHCHCH]* → cyclo[C(C)CCHCHCH]* + H*", "rev-vdW-DF2": [-0.04, 0.87, 4.8, 6.3, 7.3], "r²SCAN+rVV10": [-0.24, 0.75, 6.1, 7.4, 8.2], "optB88-vdW": [0.0, 0.93, 4.2, 5.8, 6.9], "RPBE": [-0.03, 0.92, 4.4, 5.9, 7.0], "bonds_at_the_saddle": "C–H 1.42 Å", "log10_prefactor": 14.0}, {"step": "cyclo[C(C)CCHCHCH]* → CCHCHCHCC*", "rev-vdW-DF2": [0.02, 1.22, 1.4, 3.5, 5.0], "r²SCAN+rVV10": [0.06, 1.24, 1.2, 3.3, 4.9], "optB88-vdW": [0.12, 1.37, -0.2, 2.2, 3.9], "RPBE": [0.21, 1.53, -1.9, 0.8, 2.7], "bonds_at_the_saddle": "C–C 2.03 Å", "log10_prefactor": 14.3}, {"step": "CCHCHCHCC* → CCHCHCHC* + C*", "rev-vdW-DF2": [-0.17, 0.95, 4.1, 5.8, 7.1], "r²SCAN+rVV10": [-0.2, 1.05, 3.0, 4.9, 6.3], "optB88-vdW": [-0.22, 0.74, 6.4, 7.7, 8.7], "RPBE": [-0.15, 0.5, 8.9, 9.8, 10.5], "bonds_at_the_saddle": "C–C 2.07 Å", "log10_prefactor": 14.2}, {"step": "CCHCHCHC* → CCHCHCC* + H*", "rev-vdW-DF2": [-0.01, 0.83, 5.9, 7.2, 8.1], "r²SCAN+rVV10": [-0.2, 0.75, 6.8, 7.9, 8.8], "optB88-vdW": [0.1, 0.96, 4.5, 6.0, 7.1], "RPBE": [-0.12, 0.91, 5.0, 6.5, 7.5], "bonds_at_the_saddle": "C–H 1.61 Å", "log10_prefactor": 14.5}, {"step": "CCH2CH2C* → CCH2CHC* + H*", "rev-vdW-DF2": [-0.06, 0.94, 4.4, 6.0, 7.0], "r²SCAN+rVV10": [-0.15, 0.89, 4.9, 6.4, 7.4], "optB88-vdW": [0.01, 1.06, 3.1, 4.9, 6.1], "RPBE": [-0.04, 1.08, 2.9, 4.7, 6.0], "bonds_at_the_saddle": "C–H 1.42 Å", "log10_prefactor": 14.2}, {"step": "CCH2CHC* → CCHCHC* + H*", "times": "2", "rev-vdW-DF2": [-0.28, 0.95, 4.3, 5.8, 6.9], "r²SCAN+rVV10": [-0.36, 0.94, 4.4, 5.9, 7.0], "optB88-vdW": [-0.15, 1.11, 2.6, 4.4, 5.7], "RPBE": [-0.19, 1.2, 1.7, 3.6, 5.0], "bonds_at_the_saddle": "C–H 1.52 Å", "log10_prefactor": 14.2}, {"step": "CCHCHC* → CHCHC* + C*", "times": "1/2", "rev-vdW-DF2": [-0.35, 1.17, 1.0, 3.1, 4.6], "r²SCAN+rVV10": [-0.51, 1.11, 1.6, 3.6, 5.0], "optB88-vdW": [-0.35, 1.21, 0.6, 2.8, 4.3], "RPBE": [-0.3, 1.25, 0.2, 2.4, 4.0], "bonds_at_the_saddle": "C–C 1.73 Å", "log10_prefactor": 13.4}, {"step": "CCHCHC* + C* → CCHCHCC*", "times": "3/2", "rev-vdW-DF2": [0.04, 1.32, -0.5, 1.9, 3.7], "r²SCAN+rVV10": [0.12, 1.47, -2.1, 0.6, 2.5], "optB88-vdW": [0.05, 1.19, 0.8, 3.0, 4.6], "RPBE": [0.05, 1.17, 1.1, 3.3, 4.8], "bonds_at_the_saddle": "C–C 2.39 Å", "log10_prefactor": 13.5}, {"step": "2 H* → H2*, with no saddle by assumption", "times": "13/2", "note": "Many starts of H2* fell apart as they relaxed on the learned potential PET-MAD, so the simulation lets it split and rejoin with no saddle, beside any path that has one. DFT didn't test that.", "reaction_energy_eV": {"rev-vdW-DF2": 1.48, "r²SCAN+rVV10": 1.76, "optB88-vdW": 1.35, "RPBE": 1.31}}, {"step": "H2* → H2(g)", "times": "13/2", "rev-vdW-DF2": [0.06, 0.06, 11.6, 11.6, 11.5], "r²SCAN+rVV10": [0.07, 0.07, 11.5, 11.5, 11.4], "optB88-vdW": [0.07, 0.07, 11.4, 11.4, 11.4], "RPBE": [-0.02, 0.0, 12.4, 12.2, 12.1], "log10_prefactor": 12.1}, {"step": "Ir* → Ir(s)", "reaction_energy_eV": {"rev-vdW-DF2": -0.52, "r²SCAN+rVV10": -0.51, "optB88-vdW": -0.49, "RPBE": -0.47}}]}, {"dose": "N2H4", "sum": "5/2 CCHCHCC* + 7 N2H4(g) + 1/2 CHCHC* → 14 HCN(g) + 10 H2(g)", "steps": [{"step": "CCHCHCC* → CCHCHC* + C*", "times": "5/2", "rev-vdW-DF2": [-0.04, 1.28, 0.4, 2.7, 4.4], "r²SCAN+rVV10": [-0.12, 1.35, -0.3, 2.1, 3.8], "optB88-vdW": [-0.05, 1.14, 1.9, 4.0, 5.4], "RPBE": [-0.05, 1.12, 2.1, 4.1, 5.5], "bonds_at_the_saddle": "C–C 2.39 Å", "log10_prefactor": 14.0}, {"step": "CCHCHC* → CHCHC* + C*", "times": "5/2", "values": "as above"}, {"step": "N2H4(g) → N2H4*", "times": "7", "rev-vdW-DF2": [-2.08, 0.0, 5.2, 5.1, 5.1], "r²SCAN+rVV10": [-2.34, 0.0, 5.2, 5.1, 5.1], "optB88-vdW": [-2.02, 0.0, 5.2, 5.1, 5.1], "RPBE": [-1.23, 0.0, 5.2, 5.1, 5.1]}, {"step": "CHCHC* → CHC* + CH*", "times": "3", "rev-vdW-DF2": [-0.16, 1.4, -1.1, 1.4, 3.2], "r²SCAN+rVV10": [-0.22, 1.37, -0.8, 1.6, 3.4], "optB88-vdW": [-0.1, 1.43, -1.5, 1.1, 2.9], "RPBE": [-0.15, 1.45, -1.6, 1.0, 2.8], "bonds_at_the_saddle": "C–C 2.07 Å", "log10_prefactor": 13.7}, {"step": "N2H4* → 2 NH2*", "times": "7", "rev-vdW-DF2": [-2.42, 0.19, 12.2, 12.4, 12.6], "r²SCAN+rVV10": [-2.56, 0.28, 11.3, 11.7, 12.0], "optB88-vdW": [-2.44, 0.16, 12.6, 12.8, 12.9], "RPBE": [-2.45, 0.14, 12.8, 12.9, 13.1], "bonds_at_the_saddle": "N–N 1.78 Å", "log10_prefactor": 14.1}, {"step": "CHC* → CH* + C*", "times": "3", "rev-vdW-DF2": [0.23, 1.35, -0.8, 1.7, 3.4], "r²SCAN+rVV10": [0.16, 1.33, -0.7, 1.8, 3.5], "optB88-vdW": [0.19, 1.31, -0.4, 1.9, 3.6], "RPBE": [0.15, 1.32, -0.5, 1.9, 3.6], "bonds_at_the_saddle": "C–C 2.28 Å", "log10_prefactor": 13.5}, {"step": "NH2* → NH* + H*", "times": "14", "rev-vdW-DF2": [0.11, 1.38, 0.6, 2.8, 4.4], "r²SCAN+rVV10": [0.07, 1.41, 0.3, 2.5, 4.1], "optB88-vdW": [0.14, 1.44, -0.1, 2.2, 3.9], "RPBE": [0.14, 1.51, -0.8, 1.6, 3.4], "bonds_at_the_saddle": "N–H 1.48 Å", "log10_prefactor": 14.9}, {"step": "CH* → C* + H*", "times": "6", "rev-vdW-DF2": [0.05, 0.94, 4.4, 6.0, 7.1], "r²SCAN+rVV10": [-0.08, 0.89, 4.9, 6.4, 7.4], "optB88-vdW": [0.09, 0.99, 3.9, 5.5, 6.7], "RPBE": [0.12, 0.99, 3.9, 5.5, 6.7], "bonds_at_the_saddle": "C–H 1.51 Å", "log10_prefactor": 14.2}, {"step": "NH* → H* + N*", "times": "14", "rev-vdW-DF2": [-0.14, 1.17, 2.2, 4.1, 5.4], "r²SCAN+rVV10": [-0.24, 1.15, 2.4, 4.2, 5.5], "optB88-vdW": [-0.11, 1.23, 1.5, 3.5, 4.9], "RPBE": [-0.13, 1.27, 1.0, 3.1, 4.6], "bonds_at_the_saddle": "N–H 1.41 Å", "log10_prefactor": 14.3}, {"step": "C* + N* → CN*", "times": "14", "rev-vdW-DF2": [0.1, 1.28, -0.5, 1.8, 3.5], "r²SCAN+rVV10": [0.18, 1.38, -1.7, 0.9, 2.7], "optB88-vdW": [0.16, 1.32, -1.0, 1.5, 3.2], "RPBE": [0.27, 1.41, -1.9, 0.7, 2.5], "bonds_at_the_saddle": "C–N 2.09 Å", "log10_prefactor": 13.1}, {"step": "CN* + H* → HCN*", "times": "14", "rev-vdW-DF2": [0.4, 0.92, 3.3, 5.0, 6.3], "r²SCAN+rVV10": [0.54, 0.98, 2.7, 4.5, 5.8], "optB88-vdW": [0.24, 0.92, 3.3, 5.0, 6.2], "RPBE": [0.12, 0.92, 3.3, 5.0, 6.2], "bonds_at_the_saddle": "C–H 1.49 Å", "log10_prefactor": 13.1}, {"step": "HCN* → HCN(g)", "times": "14", "rev-vdW-DF2": [2.01, 2.01, -4.5, -0.9, 1.6], "r²SCAN+rVV10": [2.27, 2.27, -7.3, -3.2, -0.4], "optB88-vdW": [1.92, 1.92, -3.6, -0.1, 2.3], "RPBE": [1.42, 1.42, 1.8, 4.3, 6.0], "log10_prefactor": 16.7}, {"step": "2 H* → H2*, with no saddle by assumption", "times": "10", "values": "as above"}, {"step": "H2* → H2(g)", "times": "10", "values": "as above"}]}]}, "competing_reactions": {"fastest_steps_of_each_reactant_and_ligand": {"Ir(MeCp)(cod)*": [{"step": "Ir(MeCp)(cod)* → Ir(cyclo[CCH2CH2CHCHCH2CH2CH])(MeCp)* + H*", "values": "as above"}, {"step": "Ir(MeCp)(cod)* → Ir(cod)* + (MeCp)*", "rev-vdW-DF2": [-1.59, 0.29, 10.1, 10.6, 11.0], "r²SCAN+rVV10": [-1.69, 0.26, 10.5, 10.9, 11.2], "optB88-vdW": [-1.6, 0.37, 9.3, 9.9, 10.4], "RPBE": [-2.12, 0.3, 10.1, 10.6, 10.9], "bonds_at_the_saddle": "Ir–C 2.56 Å", "log10_prefactor": 13.2}, {"step": "Ir(MeCp)(cod)* → Ir(cyclo[C(CH2)CHCHCHCH])(cod)* + H*", "rev-vdW-DF2": [-1.01, 0.5, 8.8, 9.5, 10.0], "r²SCAN+rVV10": [-1.21, 0.44, 9.3, 9.9, 10.4], "optB88-vdW": [-0.88, 0.66, 7.0, 8.0, 8.7], "RPBE": [-0.77, 0.62, 7.5, 8.4, 9.1], "bonds_at_the_saddle": "C–H 1.44 Å", "log10_prefactor": 13.8}, {"step": "Ir(MeCp)(cod)* → Ir(MeCp)(cod)(g)", "rev-vdW-DF2": [4.37, 4.37, -27.1, -18.9, -13.2], "r²SCAN+rVV10": [5.07, 5.07, -34.6, -25.1, -18.4], "optB88-vdW": [4.25, 4.25, -25.8, -17.8, -12.2], "RPBE": [1.13, 1.13, 7.4, 9.6, 11.1], "log10_prefactor": 19.5}], "N2H4*": [{"step": "N2H4* → 2 NH2*", "values": "as above"}, {"step": "N2H4* → NH2NH* + H*", "rev-vdW-DF2": [-0.53, 0.66, 7.7, 8.6, 9.3], "r²SCAN+rVV10": [-0.63, 0.7, 7.3, 8.3, 9.0], "optB88-vdW": [-0.48, 0.7, 7.3, 8.3, 9.0], "RPBE": [-0.38, 0.75, 6.7, 7.8, 8.6], "bonds_at_the_saddle": "N–H 1.50 Å", "log10_prefactor": 14.4}, {"step": "N2H4* → N2H4(g)", "rev-vdW-DF2": [2.08, 2.08, -4.2, -0.5, 2.0], "r²SCAN+rVV10": [2.34, 2.34, -6.9, -2.8, 0.1], "optB88-vdW": [2.02, 2.02, -3.5, 0.1, 2.5], "RPBE": [1.23, 1.23, 4.9, 7.0, 8.4], "log10_prefactor": 17.8}], "(MeCp)*": [{"step": "(MeCp)* → cyclo[C(CH2)CHCHCHCH]* + H*", "rev-vdW-DF2": [-0.5, 0.65, 7.9, 8.9, 9.7], "r²SCAN+rVV10": [-0.65, 0.67, 7.7, 8.7, 9.5], "optB88-vdW": [-0.44, 0.6, 8.5, 9.4, 10.1], "RPBE": [-0.28, 0.65, 7.9, 8.9, 9.6], "bonds_at_the_saddle": "C–H 2.47 Å", "log10_prefactor": 14.6}], "cod*": [{"step": "cod* → cyclo[CCH2CH2CHCHCH2CH2CH]* + H*", "rev-vdW-DF2": [-0.42, 0.41, 9.7, 10.2, 10.5], "r²SCAN+rVV10": [-0.59, 0.38, 10.0, 10.5, 10.8], "optB88-vdW": [-0.26, 0.58, 7.8, 8.7, 9.2], "RPBE": [-0.3, 0.65, 7.2, 8.1, 8.8], "bonds_at_the_saddle": "C–H 1.49 Å", "log10_prefactor": 13.8}, {"step": "cod* → cod(g)", "rev-vdW-DF2": [3.26, 3.26, -15.5, -9.5, -5.4], "r²SCAN+rVV10": [3.78, 3.78, -21.0, -14.1, -9.3], "optB88-vdW": [3.17, 3.17, -14.5, -8.7, -4.7], "RPBE": [1.5, 1.5, 3.3, 5.9, 7.8], "log10_prefactor": 19.1}]}, "the_precursor_alone": {"about": "One dose and purge of the precursor on the clean face at 400 °C, in rev-vdW-DF2's simulation.", "gases_given_off_less_taken_up_per_nm2": {"H2(g)": 8.5, "Ir(MeCp)(cod)(g)": -1.4, "C2H2(g)": 0.096}, "left_on_each_nm2": {"CCHCHCC*": 3.0, "CHCHC*": 1.1, "CCH2CH2CCCH2CHC*": 0.075}, "one_of_its_routes": "Ir(MeCp)(cod)(g) → Ir(s) + 5/2 CCHCHCC* + 1/2 CHCHC* + 13/2 H2(g)", "steps": [{"step": "Ir(MeCp)(cod)(g) → Ir(MeCp)(cod)*", "values": "as above"}, {"step": "Ir(MeCp)(cod)* → Ir(cyclo[CCH2CH2CHCHCH2CH2CH])(MeCp)* + H*", "values": "as above"}, {"step": "Ir(cyclo[CCH2CH2CHCHCH2CH2CH])(MeCp)* → Ir(MeCp)* + cyclo[CCH2CH2CHCHCH2CH2CH]*", "values": "as above"}, {"step": "cyclo[CCH2CH2CHCHCH2CH2CH]* → cyclo[CCH2CH2CCHCH2CH2CH]* + H*", "values": "as above"}, {"step": "cyclo[CCH2CH2CCHCH2CH2CH]* → cyclo[CCCH2CH2CCHCH2CH2]* + H*", "values": "as above"}, {"step": "cyclo[CCCH2CH2CCHCH2CH2]* → cyclo[CCCH2CH2CHCCH2CH]* + H*", "values": "as above"}, {"step": "cyclo[CCCH2CH2CHCCH2CH]* → CCH2CH2CHCCH2CHC*", "values": "as above"}, {"step": "CCH2CH2CHCCH2CHC* → CCH2CH2CCCH2CHC* + H*", "values": "as above"}, {"step": "CCH2CH2CCCH2CHC* → CCH2CH2C* + CCH2CHC*", "values": "as above"}, {"step": "Ir(MeCp)* → Ir(cyclo[C(CH2)CHCHCHCH])* + H*", "values": "as above"}, {"step": "Ir(cyclo[C(CH2)CHCHCHCH])* → Ir* + cyclo[C(CH2)CHCHCHCH]*", "values": "as above"}, {"step": "cyclo[C(CH2)CHCHCHCH]* → cyclo[C(CH)CHCHCHCH]* + H*", "values": "as above"}, {"step": "cyclo[C(CH)CHCHCHCH]* → cyclo[C(C)CHCHCHCH]* + H*", "values": "as above"}, {"step": "cyclo[C(C)CHCHCHCH]* → cyclo[C(C)CCHCHCH]* + H*", "values": "as above"}, {"step": "cyclo[C(C)CCHCHCH]* → CCHCHCHCC*", "values": "as above"}, {"step": "CCHCHCHCC* → CCHCHCHC* + C*", "values": "as above"}, {"step": "CCHCHCHC* → CCHCHCC* + H*", "values": "as above"}, {"step": "CCH2CH2C* → CCH2CHC* + H*", "values": "as above"}, {"step": "CCH2CHC* → CCHCHC* + H*", "times": "2", "values": "as above"}, {"step": "CCHCHC* → CHCHC* + C*", "times": "1/2", "values": "as above"}, {"step": "CCHCHC* + C* → CCHCHCC*", "times": "3/2", "values": "as above"}, {"step": "2 H* → H2*, with no saddle by assumption", "times": "13/2", "values": "as above"}, {"step": "H2* → H2(g)", "times": "13/2", "values": "as above"}, {"step": "Ir* → Ir(s)", "values": "as above"}]}, "by_thermodynamics": {"about": "Each reactant's most favourable overall reaction by itself or with the film, whatever its rate, among the calculated solids and this network's gases, by rev-vdW-DF2's free energy at 300 °C.", "Ir(MeCp)(cod)": {"reaction": "Ir(MeCp)(cod)(g) → Ir(s) + 37/4 C(s) + 19/4 CH4(g)", "electronic energy, and free energy at 200, 300 and 400 °C with each gas at 1 bar, in eV": {"rev-vdW-DF2": [-5.68, -8.34, -8.84, -9.31], "r²SCAN+rVV10": [-5.86, -8.53, -9.02, -9.5], "optB88-vdW": [-5.87, -8.53, -9.03, -9.5], "RPBE": [-5.0, -7.67, -8.16, -8.64]}, "agreement": "The functionals agree on the sign at 300 °C, where they differ by up to 0.87 eV, or 10% of its mean size."}, "N2H4": {"reaction": "N2H4(g) → 2 H2(g) + N2(g)", "electronic energy, and free energy at 200, 300 and 400 °C with each gas at 1 bar, in eV": {"rev-vdW-DF2": [-0.21, -1.88, -2.13, -2.38], "r²SCAN+rVV10": [-0.06, -1.73, -1.98, -2.23], "optB88-vdW": [-0.34, -2.0, -2.25, -2.51], "RPBE": [-0.4, -2.07, -2.32, -2.57]}, "agreement": "The functionals agree on the sign at 300 °C, where they differ by up to 0.34 eV, or 16% of its mean size."}}, "decomposition_in_the_gas": {"method": "Single points in Gaussian bases in our DFT code, on PBE0-D3(BJ) structures, for the single steps that a search with the learned potential OrbMol-v2 found likeliest. Saddles have transition-state theory's rates, and bonds that break without one a ceiling, from rejoining at every collision. The rates are for 10 Pa of the vapour in 100 Pa of N2, and are forward ones alone, so less is lost where the products rejoin. Surfaces, chains and routes of several steps aren't counted, and can be far faster. Against 5 measured rates of silanes' and aluminium alkyls' eliminations at high pressure, the rates were off by a mean factor of 18.1 in ωB97M-V, 19.8 in PBE0-D3(BJ) and 86.0 in r²SCAN-D4. As free-energy barriers, in ωB97M-V, 8 differences between them of over 0.2 eV (0.68 on average) were 29% off, and 100% had the right sign. So ωB97M-V missed our pass mark (tenfold, with differences under 50% off and 85% right in sign). No transition metal's rate was checked, nor the slowing at low pressure. These rates aren't in the simulation.", "Ir(MeCp)(cod)": {"fastest_at_400_°C": "Ir(MeCp)(cod) → Ir(cyclo[CH2CH2CHCHCH2CHCHCH])(MeCp) + H", "doubts": ["A cyclic diene can pass its hydrogens to the metal and on to another ligand, or lose them as H2, in several steps, which the total lacks."], "log10 of a ceiling on the calculated channels' forward rate per second at 200, 300 and 400 °C": {"ωB97M-V": [-23.8, -17.2, -12.4], "PBE0-D3(BJ)": [-21.4, -15.3, -10.9], "r²SCAN-D4": [-20.0, -14.2, -10.0], "ωB97M(2)": [-23.6, -16.8, -12.2]}}, "N2H4": {"fastest_at_400_°C": "N2H4 → 2 NH2", "doubts": ["The total lacks N2H4 → NHNH + H2, which has no rate but may be faster."], "log10 of a ceiling on the calculated channels' forward rate per second at 200, 300 and 400 °C": {"ωB97M-V": [-16.7, -11.6, -8.0], "PBE0-D3(BJ)": [-16.1, -11.1, -7.6], "r²SCAN-D4": [-13.5, -9.0, -5.9], "ωB97M(2)": [-16.8, -11.7, -8.1], "CCSD(T)": [-15.6, -10.7, -7.3]}}}}, "simulated_growth": {"about": "Simulated every 25 °C. Growth is the metal's atoms a nm² in the last cycle, and counts from 0.15. It's unlimited, as in chemical vapour deposition, if it's over 30 or if a dose of the precursor by itself still deposits over a quarter as much after 200 to 1,900 s of it, on the shared steps, which lack any traps or routes that this cycle's add. That deposit may then still be changing, by tenfold or more. What one reactant deposits otherwise is named at about that share, and etching is a net loss of the metal. Such rates assume an endless supply of gas. Self-limited growth needn't be saturated, since the cycle may clear the residues that stop a reactant by itself. A window is where growth is self-limited, the metal's share of the deposit is within 9 at.% of the film's, the precursor doesn't go on depositing with its residues, and no foreign solid is named. One is named only if it's favoured at the end of every dose (in unlimited growth, of the precursor's), among the elements and the incomplete set of compounds, nearly all binary, that were calculated. The face also has to hold over one atom a nm² of each of its foreign elements, even if only in whole ligands, so a solid may be favoured within a window too. Of several, the one that gains most for each of its atoms is named, though another may be more stable. Where the cycles swing, and no solid passes that test in all of them, one that passes it in over half of them is named. All four functionals put every checked deposition from a halide, a carbonyl or RuO4 too far uphill, by about half of its enthalpy's mean size, so a lack of growth, or etching, may be false even where they agree.", "doubt": "In the model all sites are alike, and each fragment and top has the best place that was found, so on this face every site can act as the step's edge, and the terraces have no paths of their own. As the precursor lands, a ligand already lets go of much of its hold on the metal, so its binding includes that, and its first barriers aren't those of the whole molecule. Whether a search finds such a form is partly chance, and can make similar precursors' binding differ by over 2 eV. The precursor's carbon has no sink in the model's main runs, so any that stays shuts the face, and limits the growth by assumption. A lack of deposition by the precursor alone, or a window's upper end, is therefore no sign that it's stable. In the other limit, if its carbon can also become graphite with no barrier, which may be too easy, the precursor alone first goes on depositing at 375 °C in rev-vdW-DF2. Only bare C atoms and chains become graphite, so any other fragments can jam the face, and delay that by over 100 K. At 350 °C in rev-vdW-DF2; 400 °C in r²SCAN+rVV10; 325 to 375 °C in optB88-vdW the cycles don't settle, but swing, and their mean is given. Such swings need the model's uniform layer, and may not be real. Whether rev-vdW-DF2 has a window rests on which adsorbates are assumed to crowd each other.", "rev-vdW-DF2": {"outcomes": {"50 to 300 °C": "no growth of Ir, with solid C favoured", "325 °C": "self-limited growth, with solid C favoured", "350 °C": "no growth of Ir, with solid C favoured", "375 to 650 °C": "self-limited growth"}, "°C": [100, 150, 200, 250, 300, 350, 400], "Ir in a cycle": [0, 0, 0, 0, 0, 0.14, 1.4], "Ir from the precursor alone, with no sink for its carbon": [0, 0, 0, 0, 0, 0, 0], "Ir from the precursor alone, if its residues can form solids, and its carbon graphite, with no barrier": [0, 0, 0, 0, 0.0077, 0, 2.0], "still_changing_in_the_last_cycle": "325 °C", "where_the_layer_swings_from_cycle_to_cycle_so_that_the_last_ones'_mean_is_given": "350 to 375 °C", "C left in broken ligands by its first dose": [20, 23, 22, 21, 20, 20, 19], "at_300_°C_where_the_cycles_give_no_growth": {"left_on_each_nm2": {"CCHCHCC*": 2.7, "N*": 1.5, "CHCHC*": 1.1, "CCH2CH2CCCH2CHC*": 0.4}}}, "r²SCAN+rVV10": {"outcomes": {"50 to 400 °C": "no growth of Ir, with solid C favoured", "425 to 650 °C": "self-limited growth"}, "°C": [100, 150, 200, 250, 300, 350, 400], "Ir in a cycle": [0, 0, 0, 0, 0, 0, 0.11], "Ir from the precursor alone, with no sink for its carbon": [0.0082, 0, 0, 0, 0, 0, 0], "Ir from the precursor alone, if its residues can form solids, and its carbon graphite, with no barrier": [0.0092, 0, 0, 0, 0, 0.0057, 1.8], "where_the_layer_swings_from_cycle_to_cycle_so_that_the_last_ones'_mean_is_given": "400 °C", "C left in broken ligands by its first dose": [19, 22, 22, 22, 21, 20, 19], "at_400_°C_where_the_cycles_give_no_growth": {"left_on_each_nm2": {"CCHCHCC*": 2.2, "CHCHC*": 1.8, "N*": 1.2, "C*": 0.077}}}, "optB88-vdW": {"outcomes": {"50 to 325 °C": "no growth of Ir, with solid C favoured", "350 °C": "self-limited growth, with solid C favoured", "375 to 650 °C": "self-limited growth"}, "°C": [100, 150, 200, 250, 300, 350, 400], "Ir in a cycle": [0, 0, 0, 0, 0, 0.28, 1.4], "Ir from the precursor alone, with no sink for its carbon": [0, 0, 0, 0.0076, 0, 0, 0], "Ir from the precursor alone, if its residues can form solids, and its carbon graphite, with no barrier": [0, 0, 0, 0.0082, 0, 0, 2.0], "where_the_layer_swings_from_cycle_to_cycle_so_that_the_last_ones'_mean_is_given": "325 to 375 °C", "C left in broken ligands by its first dose": [20, 23, 22, 22, 21, 20, 20], "at_325_°C_where_the_cycles_give_no_growth": {"left_on_each_nm2": {"CHCHC*": 2.0, "CCHCHCC*": 1.9, "N*": 1.3, "CCH2CH2CCCH2CHC*": 0.33}}}, "RPBE": {"outcomes": {"50 to 200 °C": "no growth of Ir, with solid C favoured", "225 °C": "no growth of Ir", "250 to 650 °C": "self-limited growth"}, "°C": [100, 150, 200, 250, 300, 350, 400], "Ir in a cycle": [0, 0, 0, 0.23, 0.99, 0.82, 0.63], "Ir from the precursor alone, with no sink for its carbon": [0.0059, 0, 0, 0, 0, 0, 0], "Ir from the precursor alone, if its residues can form solids, and its carbon graphite, with no barrier": [0.0059, 0, 0.0063, 0.12, 1.1, 5.1, 33], "C left in broken ligands by its first dose": [14, 13, 13, 12, 12, 10, 8.1], "at_225_°C_where_the_cycles_give_no_growth": {"left_on_each_nm2": {"CHCHC*": 1.1, "N*": 1.0, "Ir(cyclo[CCH2CH2CHCHCH2CH2CH])*": 0.88, "C2*": 0.4}}}, "rev-vdW-DF2, if every adsorbate crowds every other": {"50 to 375 °C": "no growth of Ir, with solid C favoured", "400 to 450 °C": "self-limited growth, with solid C favoured", "475 to 650 °C": "self-limited growth"}}, "one_simulated_cycle": {"about": "Cycle 5 of rev-vdW-DF2's simulation at 400 °C, on each nm². Only the largest amounts are given.", "doses": [{"dose": "Ir(MeCp)(cod)", "gases_given_off_less_taken_up": {"H2(g)": 8.3, "Ir(MeCp)(cod)(g)": -1.4, "C2H2(g)": 0.11, "N2(g)": 0.066}, "left_after_its_purge": {"CCHCHCC*": 3.0, "CHCHC*": 1.2, "N*": 0.79, "CCH2CH2CCCH2CHC*": 0.057}}, {"dose": "N2H4", "gases_given_off_less_taken_up": {"H2(g)": 25000000, "N2H4(g)": -12000000, "N2(g)": 12000000, "NH3(g)": 16000, "NHNH(g)": 190, "HCN(g)": 18, "CH4(g)": 0.67}, "left_after_its_purge": {"N*": 0.92, "C*": 0.22}}]}, "simulated_window_up_to_400_°C": {"rev-vdW-DF2": "375 to 400 °C", "r²SCAN+rVV10": "none", "optB88-vdW": "375 to 400 °C", "RPBE": "250 to 400 °C", "agreement": "The functionals disagree on whether there is one.", "rev-vdW-DF2, if every adsorbate crowds every other": "none", "what the precursor's own deposition leaves of each window if its carbon can also become graphite with no barrier": {"rev-vdW-DF2": "none", "optB88-vdW": "none", "RPBE": "250 °C"}, "caveat": "Within rev-vdW-DF2's window, a long dose of the precursor by itself favours solid C. It might go on decomposing on that solid, which the model can't show, so a real window may end far lower.", "solids_within_a_cycle": "At 400 °C rev-vdW-DF2 favours solid C after Ir(MeCp)(cod), by 1.09 eV an atom. The model keeps such atoms on top, for another dose to remove, so a real film may be less pure, or that solid.", "self-limited growth, without the window's other conditions": {"rev-vdW-DF2": "325 and 375 to 400 °C", "r²SCAN+rVV10": "none", "optB88-vdW": "350 to 400 °C", "RPBE": "250 to 400 °C"}}}